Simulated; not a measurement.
{"formula": "YbRe2O8", "space_group": "P-3m1", "property": "Bader charges", "method": {"name": "r²SCAN+rVV10, with Bader's analysis of the density", "program": "our DFT code", "known_error": "In our tests on over 100 crystals, our DFT code's and VASP's mean charges of an element differed by 0.01 e in the median, and by about 0.3 e at most, in perchlorates, where our DFT code's match a calculation with all the electrons."}, "notes": ["Sites are numbered by element in the order of the structure's list, and are given only where an element's atoms differ by 0.05 e or more.", "A Bader charge is not an oxidation state: in a salt it's usually smaller, and in an alloy it also counts how the atoms share the space.", "Our own script averages the atoms' charges, and gives any maximum of the density on a bond between two like atoms of a non-metal or metalloid to those atoms.", "The values leave out spin–orbit coupling.", "The remaining notes are on the crystal's structure and ground state.", "r²SCAN binds trivalent Yb too weakly, by about 0.6 eV for each Yb atom beyond its usual error, and divalent YbCl₂ by 0.4, in our tests against measurement.", "r²SCAN puts ytterbium's filled 4f states too high, so the real gap may be much wider than r²SCAN's.", "With spin–orbit coupling a gap in r²SCAN+rVV10 is usually too narrow, so it needn't be nearer the real one than the gap without."], "values": {"mean_charges_e": {"Yb": 1.95, "Re": 2.91, "O": -0.97}, "charges_of_unlike_sites_e": {"O1": -0.87, "O2": -1.0}, "mean_basin_volumes_Å3": {"Yb": 14.1, "Re": 11.4, "O": 16.1}}, "structure": {"cell": {"a": 6.244, "c": 4.91}, "sites": [["Yb", "1a", 0, 0, 0], ["Re", "2d", "1/3", "2/3", 0.3462], ["O", "2d", "1/3", "2/3", 0.695], ["O", "6i", 0.1795, 0.8205, 0.2403]], "relaxed_in": "r²SCAN+rVV10", "starting_structure": "a calculated one from the Open Quantum Materials Database"}, "ground_state": {"method": "r²SCAN+rVV10", "program": "our DFT code", "energy_above_hull_meV_per_atom": 16, "magnetic_order": "none"}, "notes_on_the_results": {"notes": ["The remaining notes are on the crystal's structure and ground state.", "The crystal's relaxation began in space group P-3 with 11 atoms in the primitive cell, and ended within 0.03 Å of the higher symmetry of space group P-3m1.", "Spin–orbit coupling takes the ground state's density of states at the Fermi level from 0.00 to 2.56 per eV per atom."]}, "run_times": {"this_property": ["Our DFT code, r²SCAN+rVV10 single point with Bader charges (11 atoms, 252 k-points): 21 s on 4 vCPUs (AMD EPYC)."]}}